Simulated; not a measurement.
{"formula": "YPd3", "space_group": "P6_3/mmc", "property": "relaxed structure and formation energy", "method": {"name": "r²SCAN", "program": "dft", "known_error": "On alloys and other crystals with few anions or none in our tests, it missed measured formation enthalpies by 0.05 eV per atom and volumes by 1.5% on average. Its competing phases and elements may have used any of our builds. Put on one zero, their energies agreed within 0.13 meV per atom in nine of ten, but about one magnetic run in fifty ended in another state."}, "notes": ["A learned potential took the relaxation's first steps, and DFT finished it. No distortion of lower symmetry was looked for, except any that an order of spins or orbitals brings, so the crystal may be unstable against one.", "The hull is built from a list of measured and predicted phases of these elements, in the same method. Most of those were relaxed by a learned potential and then loosely by DFT, which in a few left the potential's cell as it was.", "In our tests the cohesive energies of 22 transition metals missed by 0.4 eV per atom on average, and a compound carries its elements' errors in proportion.", "The states at the Fermi level are averaged over about 0.1 eV.", "The formation energy is relative to hcp Y (ferromagnetic in r²SCAN, unlike the real metal; the moments lower that metal by about 40 meV per Y atom) and fcc Pd (ferromagnetic in r²SCAN, unlike the real metal; the moments lower that metal by about 10 meV per Pd atom)."], "structure": {"cell": {"a": 5.845, "c": 4.684}, "sites": [["Y", "2c", "1/3", "2/3", 0.25], ["Pd", "6h", 0.8387, 0.6774, 0.25]], "relaxed_in": "r²SCAN", "before_relaxation": {"source": "a calculated one from the Alexandria database", "space_group": "P6_3/mmc", "cell": {"a": 5.898, "c": 4.729}, "sites": [["Y", "2c", "1/3", "2/3", 0.25], ["Pd", "6h", 0.8384, 0.6768, 0.25]]}}, "values": {"formation_energy_eV_per_atom": -0.856, "energy_above_hull_meV_per_atom": 27, "cohesive_energy_eV_per_atom": 4.96, "band_gap_eV": 0.0, "states_at_fermi_level_per_eV_per_atom": 0.28, "unenhanced_sommerfeld_coefficient_mJ_per_K2_per_mol_of_atoms": 0.65, "density_g_per_cm3": 9.78, "volume_Å3_per_atom": 17.32, "magnetic_order": "none", "dimensions_of_bonding": 3, "is_polar": false, "nearest_neighbours_Å": {"Pd–Pd": 2.83, "Y–Pd": 2.92}, "neighbours": {"Y": "12 Pd at 2.92 Å [anticuboctahedron]", "Pd": "8 Pd (2 at 2.83, 4 at 2.86 and 2 at 3.02 Å) and 4 Y at 2.92 Å [anticuboctahedron]"}, "lowest_mixture_of_other_formulas": [{"formula": "Y3Pd7", "space_group": "C2/m", "share_of_atoms": 0.5, "formation_energy_eV_per_atom": -0.875, "structure_is_from": "Alexandria"}, {"formula": "YPd4", "space_group": "Imma", "share_of_atoms": 0.5, "formation_energy_eV_per_atom": -0.674, "structure_is_from": "Alexandria"}], "energy_above_that_mixture_meV_per_atom": -82}, "measured": ["Measured on YPd3 (Pm-3m): Sommerfeld coefficient 0.87 mJ/(K²·mol of atoms) (polycrystal, low-temperature specific heat).", "Measured on YPd3 (Pm-3m): band gap 0 eV (a metal, no gap).", "Measured on YPd3 (Pm-3m): formation enthalpy -316 kJ/mol, or -0.8188 eV/atom (direct synthesis calorimetry).", "Measured on YPd3 (Pm-3m): formation enthalpy -316 kJ/mol (give or take 0.067, by direct synthesis calorimetry).", "Measured on YPd3 (Pm-3m): formation enthalpy -316 kJ/mol (direct synthesis calorimetry).", "Measured on YPd3 (Pm-3m): volume 16.83 Å³/atom (diffraction).", "Measured on YPd3 (Pm-3m): volume 16.89 Å³/atom (diffraction)."], "notes_on_the_results": {"notes": ["The crystal lies 27 meV per atom above another structure of this formula, a measured one (COD 1522384) in space group Pm-3m. That structure has a formation energy of −0.883 eV per atom and 17.2 Å³ per atom, and is listed with 4 atoms in its primitive cell. On its own mesh of k-points, that structure's gap is zero in r²SCAN.", "No lower state came from starting with parallel spins."]}, "run_times": {"relaxation_and_ground_state": ["The learned potential PET-MAD, first guess at the structure, which DFT may not use (8 atoms): 8 s on 4 vCPUs (Intel Xeon).", "r²SCAN single point, 5 runs (8 atoms): from 5 s (80 k-points, spin-polarised) to 16 s (891 k-points) on 4 vCPUs (Intel Xeon), summing to 55 s.", "r²SCAN relaxation (8 atoms, 392 k-points, 6 steps): 20 s on 4 vCPUs (Intel Xeon).", "r²SCAN single point with band energies (8 atoms, 441 k-points, bands at 148 k-points): 22 s on 4 vCPUs (Intel Xeon).", "Together these used 7.0 vCPU-minutes."]}}